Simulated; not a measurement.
{"film": "amorphous In–Ga–Zn oxide (In:Ga:Zn = 5:1:6)", "defect": "one Cl in place of an O", "series": "Cl atoms in place of O in amorphous In–Ga–Zn oxide (In:Ga:Zn = 5:1:6), from site to site", "method": "Plane-wave PAW DFT in our DFT code, at the one k-point (¼, ¼, ¼) and at the film's own fixed lattice. r²SCAN found the structures, with the middle of a smooth cutoff at 330 eV in the searches and then at 540 eV. HSE06, DD-PBE0 and HISS are single points at those structures, at 510 eV. DD-PBE0 has 1/ε∞ = 0.256 of exact exchange, by the film's calculated ε∞, and HISS is a double range-separated hybrid. An even number of electrons was relaxed without spin, and then tested for a lower magnetic state in r²SCAN, but not in the hybrids. \"HSE06, relaxed\" is no single point, but has each structure converged again in HSE06. At each charge DFT relaxed starting structures about the site. Where a first round of those gave a form of the wanted sort, with an even number of electrons, a learned potential proposed more. The lowest form of that sort was taken, which needn't be the lowest in the cell. Where hops were searched, it then settled, step by step, into any lower minimum that it reaches with its charge kept, either over less than 0.2 eV or, if that minimum is no hop away, by a way no higher than its lowest hop. The film wasn't annealed about it. At +1 it's the ion Cl⁻ at the chosen O's site, or within 2.5 Å of it. At −1, r²SCAN searched for a form that traps two further electrons on metals, of which one lies within 4.2 Å of that site or of the ion. Where there is none, or the level (+1/−1) lies over the conduction edge, it's a shallow donor as far as this search shows, and any such trap is at most metastable. Its starts had the ion at or beside its site, so that form and level are for an ion that has had no time to diffuse away. Parting into a neutral vacancy and a distant ion is often lower, and is estimated apart, where both were calculated. That adds the vacancy's formation energy to that of the added ion that is its cell's lowest in r²SCAN, with no interaction or barrier. Charge 0 wasn't searched, since all three traps of one electron that we tested gave it to the band in a larger cell. A formation energy has the Fermi level at the same method's conduction edge, counts Cl from ½Cl₂ and O from ½O₂ at rest, and has Kumagai and Oba's correction for a charge's images. A level (q/q′) is the Fermi level at which those charges' lowest forms tie. Unless they say otherwise, levels are counted from the same method's conduction edge in the perfect cell, with its atoms at rest, so a positive one is in the band. The valence edge is that cell's highest filled level, and a level under it means that the holes would rather be in the band. Two charges' forms may lie at different places, and what is calculated from both then includes the energy of that move. The edges are from a 2×2×2 mesh through Γ. Electrons that spread over more than a quarter of the atoms are the band's, and give no value. Atoms' charges and spins, lengths and harmonic wavenumbers are r²SCAN's, the last with all but the defect's own atoms held. A free energy adds the ideal gases, those atoms' modes and an O₂'s spin states, less the chosen O's three modes for each O of the film that those atoms include or replace, and no other change in the film's vibrations or edges. To see whether the glass itself had relaxed, each of r²SCAN's forms was undone and relaxed, which can miss a gain. A form one hop away wasn't, and may include one. It's the end of a hop that was recorded, and others may end lower. In, Ga and Zn count as bonded to O, F or N within 2.65, 2.35 and 2.5 Å, and to Cl within 0.35 more. Two anions are bonded within 2.1 Å, or 2.3 with Cl. A metal's count of O leaves out an added O₂. Its bond to O is broken or made if it passes that length by 0.15 Å on both sides. Coordinates are in Å from the middle of the defect's anions, or from the O that has most of a lone hole, as are a form's distances to the chosen site and to other forms. The film's change leaves out any atom that is added or taken out, with its bonds.", "film's_making": "The film is modelled by 7 cubic, periodic and stoichiometric cells of 162 atoms, with no surface and no hydrogen of their own. A learned potential cooled each from a melt, at 10 K/ps from 1,900 to 700 K, at no pressure. 1 more of this film's cells was dropped for beginning to crystallise. r²SCAN relaxed the cells to zero pressure, though a cube keeps a shear stress of about 1 GPa, and aged them: it put a vacancy (neutral, and +2) or a proton at each O, or a hydride beside each metal atom, relaxed, undid that and relaxed again, and kept any form that was over 0.04 eV lower with no O–O or metal–metal bond. A wider search can still find lower ones. A sputtered or ALD film isn't made so, and its structure may differ.", "known_errors": "At 30 sites of ten such defects in three compositions, r²SCAN's search was repeated with up to twice the starts and other random shakes. Of their 55 forms, 51 kept their energy within 0.05 eV. The other four differed by 0.3 to 0.5 eV (20 to 35% of r²SCAN's mean gap), two each way, so a search can miss a lower form. The two that fell were among the five traps beside F or Cl, so the level (+1/−1) may well be too high, there by 0.15 eV. In cells four times as large, relaxed again in r²SCAN at the lower cutoff and with no new search, 55 formation energies moved by 0.13 eV, and 39 levels by 0.12 (root mean squares; both about 9% of that gap). Those of charged added O, of two holes and of two trapped electrons moved by up to 0.5. At the same structures, 16 r²SCAN levels differed in VASP by 0.04 eV, and 47 formation energies by 0.08 (root mean squares; 3 and 6% of that gap). At 15 sites this defect's formation energy at +1 was higher there, by 0.13 eV (9%) on average, for a reason that we haven't traced. From each method's conduction edge, 27 two-electron levels of added O, and of N, F or Cl in an O's place, lay on average 0.60 eV higher in r²SCAN than in the RPA with G₀W₀'s edge, and 0.42 higher in HSE06 (20 and 14% of G₀W₀'s gap). DD-PBE0's and HISS's differed from the RPA's by 2 and 4% of it (root mean squares).", "lab_check": "No energy or level of this defect in an amorphous film was compared with a measurement, so those and their trends with composition are unchecked. In crystals, the enthalpies of making ZnCl₂, GaCl₃ and InCl₃ from their metals' oxides and Cl₂, with O₂ given off, were compared with measured ones, at 298 K and with r²SCAN's harmonic modes. HSE06's were 0.06 eV off for each Cl (a root mean square; 25% of these small enthalpies), within our bar of 0.2 eV, r²SCAN's 28%, DD-PBE0's 24% and HISS's 9%. HSE06's changes between metals were off by 12% of the measured changes, within our bar of 50%. None has dispersion, which would lower these open crystals, so errors may cancel there. HSE06's gap of amorphous InGaZnO₄ is 21% under measured ones, and DD-PBE0's and HISS's are 8 to 9% over.", "cell": {"atoms": "In30 Ga6 Zn36 O90", "side_Å": 12.75, "film's_density_g/cm³": 6.14}, "site": "cell 6, site 130 (InZn2), an O that was chosen at random, apart from its cell's others", "that_O_in_the_perfect_film": {"its_metals_(and_how_many_O_each_has)": "Zn at 1.90 Å (4 O), Zn at 1.93 Å (4 O), In at 2.09 Å (5 O)", "Bader_charge_e": -1.28, "electron's_potential_energy_over_the_mean_at_O_eV": 0.24, "atoms_within_3.5_Å_of_it_xyz": "O 0.00 0.00 0.00; Zn 0.08 1.88 0.27; Zn -1.73 -0.62 -0.58; In 1.47 -1.06 -1.03; Zn 0.47 -1.85 1.87; O -1.67 -2.16 0.87; O -1.19 -1.87 -1.92; O 1.15 -2.75 0.21; Zn -2.04 -0.71 2.17; O 1.00 2.12 2.02; O 1.53 2.61 -0.86; O -2.23 1.27 2.11; O -0.43 -0.68 3.23; O 1.68 -0.15 -2.90; O -1.40 3.10 -0.25; O 3.37 -0.69 -0.18; O -3.44 0.17 -0.29"}, "cell's_gap_eV": {"r²SCAN": 1.11, "HSE06": 2.22, "DD-PBE0": 2.97, "HISS": 3.1, "HSE06, relaxed": 2.29}, "calculated_static_permittivity_in_the_correction": 13.6, "charges": [{"charge": "+1", "starting_structures": "26", "it_is": "a chloride ion", "its_anions": [{"atom": "Cl", "its_metals_(and_how_many_O_each_has)": "Zn at 2.30 Å (3 O), In at 2.64 Å (4 O), Zn at 2.74 Å (4 O)", "Bader_charge_e": -0.67}], "from_the_chosen_site_Å": 0.6, "film's_change": {"furthest_move": "Zn by 1.56 Å", "move_over_0.5_Å": "3 Zn and 2 O", "bonds_broken": "5 Zn–O", "bonds_made": "2 In–O and 7 Zn–O"}, "atoms_within_3.5_Å_xyz": "Cl 0.00 0.00 0.00; Zn 0.46 2.06 0.92; In 2.02 -1.55 -0.67; Zn -2.30 -0.57 -1.37; O -1.19 -2.14 -1.59; Zn -1.63 -0.82 2.35; O -1.21 -2.47 1.46; Zn -2.48 1.69 0.86; O 1.93 2.49 -0.33; Zn 2.45 1.14 -1.66; O -1.13 3.00 0.25; O -3.26 -0.01 0.22; O 2.08 -0.56 -2.48; Zn 0.74 -2.23 2.38; O 1.42 -2.97 0.66; O -1.88 1.10 2.58; O 1.26 1.79 2.61", "its_own_atoms'_wavenumbers_cm⁻¹": [275, 193, 106], "formation_energy_eV": {"r²SCAN": 0.61, "HSE06": 0.85, "DD-PBE0": 1.17, "HISS": 1.23, "HSE06, relaxed": 0.91}, "of_which_the_images'_correction_in_r²SCAN_eV": 0.07, "to_add_for_a_free_energy_eV": {"against": "1 bar of Cl₂ and 0.2 bar of O₂", "100 °C": -0.05}}, {"charge": "−1", "starting_structures": "42, of which 31 shared their charge with a band, or had no bond to hold it", "it_is": "a chloride ion, with two electrons trapped near it", "its_anions": [{"atom": "Cl", "its_metals_(and_how_many_O_each_has)": "In at 2.67 Å (5 O), Zn at 2.73 Å (4 O), Zn at 2.75 Å (3 O), In at 2.76 Å (5 O), In at 2.81 Å (3 O)", "Bader_charge_e": -0.7}], "trapped_electrons": {"of_the_highest_filled_level": "In with 3 O has 24% (and gains 0.78 e), Zn with 3 O has 16% (and gains 0.33 e)", "closest_of_those_metals": "In–Zn at 2.69 Å, against 3.50 in the perfect film"}, "from_the_chosen_site_Å": 2.27, "film's_change": {"furthest_move": "Zn by 1.38 Å", "move_over_0.5_Å": "3 Zn, 1 In, 2 O and 1 Ga", "bonds_broken": "2 In–O, 1 Ga–O and 2 Zn–O", "bonds_made": "3 In–O, 1 Ga–O and 3 Zn–O"}, "atoms_within_3.5_Å_xyz": "Cl 0.00 0.00 0.00; In 0.65 1.52 2.10; O 2.46 0.52 1.04; Zn -1.41 -2.10 1.02; Zn -2.11 1.64 -0.66; In 1.96 -1.65 1.05; In -1.91 -0.71 -1.94; O -1.30 2.18 1.28; O 2.26 -1.46 -1.15; O -1.12 -2.61 -0.87; O 0.21 -1.97 2.25; In 2.73 0.76 -1.07; O -0.63 2.45 -1.68; Zn 0.22 1.20 -2.96; O -2.57 -0.94 2.12; Zn 0.06 3.48 -0.16", "its_own_atoms'_wavenumbers_cm⁻¹": [254, 210, 125], "trapped_electrons'_Kohn–Sham_level_from_the_conduction_edge_eV": {"r²SCAN": -0.29, "HSE06": -0.86, "DD-PBE0": -1.55, "HISS": -1.37, "HSE06, relaxed": -0.9}, "formation_energy_eV": {"r²SCAN": 3.4, "HSE06": 3.33, "DD-PBE0": 3.0, "HISS": 3.21, "HSE06, relaxed": 3.29}, "of_which_the_images'_correction_in_r²SCAN_eV": 0.07, "to_add_for_a_free_energy_eV": {"against": "1 bar of Cl₂ and 0.2 bar of O₂"}}], "between_the_charges'_forms_in_r²SCAN_Å": {"+1 and −1": 2.8}, "levels_from_the_conduction_edge_eV": {"(+1/−1)": {"r²SCAN": 1.4, "HSE06": 1.24, "DD-PBE0": 0.92, "HISS": 0.99, "HSE06, relaxed": 1.19}}, "stablest_of_these_charges_at_the_conduction_edge,_before_any_hop": {"r²SCAN": "+1", "HSE06": "+1", "DD-PBE0": "+1", "HISS": "+1", "HSE06, relaxed": "+1"}, "those_methods_agree_on_it": true, "formation_energy_of_this_site's_bare_vacancy,_before_any_settling_elsewhere,_by_charge_eV": {"+2": {"r²SCAN": 2.63, "HSE06": 2.79, "DD-PBE0": 3.46, "HISS": 3.8, "HSE06, relaxed": 2.9}, "0": {"r²SCAN": 3.31, "HSE06": 3.12, "DD-PBE0": 3.14, "HISS": 3.52, "HSE06, relaxed": 3.13}}, "energy_of_filling_it_from_½Cl₂,_with_electrons_at_the_conduction_edge_eV": {"from charge 0 to +1": {"r²SCAN": -2.7, "HSE06": -2.27, "DD-PBE0": -1.97, "HISS": -2.28, "HSE06, relaxed": -2.22}, "from charge +2 to +1": {"r²SCAN": -2.02, "HSE06": -1.94, "DD-PBE0": -2.3, "HISS": -2.56, "HSE06, relaxed": -2.0}}, "if_it_parts_into_that_vacancy_and_a_distant_ion": {"added_ions_compared_in_this_cell": 1, "formation_energy_of_the_lowest_at_−1_eV": {"r²SCAN": -0.4, "HSE06": -0.25, "DD-PBE0": -0.6, "HISS": -0.76, "HSE06, relaxed": -0.28}, "its_sum_with_the_neutral_vacancy's_eV": {"r²SCAN": 2.91, "HSE06": 2.88, "DD-PBE0": 2.54, "HISS": 2.76, "HSE06, relaxed": 2.85}, "that_sum_over_the_searched_form_at_−1_eV": {"r²SCAN": -0.49, "HSE06": -0.45, "DD-PBE0": -0.46, "HISS": -0.45, "HSE06, relaxed": -0.44}, "level_(+1/−1)_with_that_sum,_from_the_conduction_edge_eV": {"r²SCAN": 1.15, "HSE06": 1.01, "DD-PBE0": 0.69, "HISS": 0.76, "HSE06, relaxed": 0.97}}, "notes": ["At charge +1, this is the form into which it settled while its hops were searched, 0.13 eV under the first search's lowest in r²SCAN. ", "At charge −1 the ion lies 2.3 Å from its site, so that form may be better seen as an added ion near a neutral vacancy.", "At charge −1, in r²SCAN, the highest filled level lies over the conduction edge or within 0.3 eV of it, so in a larger cell the band may take its electrons.", "At charge −1, the film doesn't go back once the defect is undone, but in r²SCAN stays 0.14 eV over where it began.", "In r²SCAN, HSE06, DD-PBE0, HISS and relaxed HSE06 it's a shallow donor here, unless the ion can leave its site behind, and this form at −1 is at most metastable."], "note_on_the_runs": "A run of rough relaxations has up to four, with the time of all and the steps of the longest.", "run_times": ["rough r²SCAN relaxations of a search, in our DFT code, 42 runs (162 atoms): 125 to 3,624 s each on 4 vCPUs (AMD EPYC, AMD EPYC 9755, Intel Xeon).", "relaxations with a learned potential, and not DFT (162 atoms): 6 s on one shared H100.", "r²SCAN relaxation and single point, in our DFT code, 6 runs (162 atoms): 182 to 252 s each on 8 vCPUs (AMD EPYC, Intel Xeon).", "single points in HSE06, DD-PBE0, HISS, with the search for lower states, in our DFT code, 2 runs (162 atoms): 969 to 987 s each on 16 vCPUs (AMD EPYC).", "HSE06 relaxation and single point, in our DFT code, 2 runs (162 atoms): 476 to 540 s each on 16 vCPUs (AMD EPYC).", "r²SCAN force constants by finite differences, in our DFT code, 4 runs (162 atoms): 194 to 613 s each on 8 vCPUs (AMD EPYC, Intel Xeon).", "the molecule Cl₂ in each method, with its modes, in our DFT code (2 atoms): 152 s on 8 vCPUs (AMD EPYC).", "the molecule O₂ in each method, in our DFT code (2 atoms): 66 s on one H200.", "single points in HSE06, DD-PBE0, HISS, with the search for lower states, in our DFT code (162 atoms): 44 s on one H100.", "HSE06 relaxation and single point, in our DFT code (162 atoms): 27 s on one H100.", "rough r²SCAN relaxations of a search, in our DFT code (162 atoms): 48 s on 8 vCPUs (AMD EPYC).", "single points in HSE06, DD-PBE0, HISS, with the search for lower states, in our DFT code (162 atoms): 60 s on one H200.", "HSE06 relaxation and single point, in our DFT code (162 atoms): 27 s on one H200.", "single points in r²SCAN, HSE06, DD-PBE0, HISS, with the search for lower states, in our DFT code (162 atoms): 116 s on one H200.", "single points in HSE06, with the search for lower states, in our DFT code (162 atoms): 39 s on one H200."]}